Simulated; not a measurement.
{"formula": "Rb2SiTe2S", "space_group": "P-1", "property": "Bader charges", "method": {"name": "r²SCAN+rVV10, with Bader's analysis of the density", "program": "our DFT code", "known_error": "In our tests on over 100 crystals, our DFT code's and VASP's mean charges of an element differed by 0.01 e in the median, and by about 0.3 e at most, in perchlorates, where our DFT code's match a calculation with all the electrons."}, "notes": ["A Bader charge is not an oxidation state: in a salt it's usually smaller, and in an alloy it also counts how the atoms share the space.", "Our own script averages the atoms' charges, and gives any maximum of the density on a bond between two like atoms of a non-metal or metalloid to those atoms.", "The values leave out spin–orbit coupling.", "The remaining notes are on the crystal's structure and ground state.", "The gap in r²SCAN+rVV10 is typically 20 to 30% too narrow, by our tests.", "With spin–orbit coupling a gap in r²SCAN+rVV10 is usually too narrow, so it needn't be nearer the real one than the gap without."], "values": {"mean_charges_e": {"Rb": 0.8, "Si": 1.71, "Te": -0.95, "S": -1.42}, "mean_basin_volumes_Å3": {"Rb": 30.7, "Si": 11.7, "Te": 56.1, "S": 37.4}}, "structure": {"cell": {"a": 7.288, "b": 8.01, "c": 9.328, "alpha": 85.47, "beta": 63.93, "gamma": 66.58}, "sites": [["Rb", "2i", 0.1388, 0.0939, 0.1786], ["Rb", "2i", 0.258, 0.3168, 0.6548], ["Si", "2i", 0.4457, 0.4557, 0.168], ["Te", "2i", 0.2084, 0.6933, 0.3993], ["Te", "2i", 0.4093, 0.8605, 0.77], ["S", "2i", 0.2819, 0.4762, 1.0134]], "relaxed_in": "r²SCAN+rVV10", "starting_structure": "a calculated one from the Open Quantum Materials Database"}, "ground_state": {"method": "r²SCAN+rVV10", "program": "our DFT code", "energy_above_hull_meV_per_atom": 10, "magnetic_order": "none"}, "run_times": {"this_property": ["Our DFT code, r²SCAN+rVV10 single point with Bader charges (12 atoms, 100 k-points): 20 s on 16 vCPUs (AMD EPYC)."]}}